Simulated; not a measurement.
{"series": "desorption of a radical, as the reaction changes (crystal: GaN; face: (0001); cover of the other sites: H; other atom's group: H; at a surface Ga atom, with one top atom in four uncovered)", "what_changes": "the reaction", "about": "These values are gathered from the members' own records, and the series may have further members that aren't given here. A pair of members is compared in the methods that have both. The methods disagree on it if two put it in opposite orders, each by more than any stated margin, and it's otherwise too close to tell if one is within that margin. Signs are counted likewise. A percentage is null where the mean size is within the margin. Agreement between methods doesn't show that they're right.", "quantities": [{"quantity": "the desorption energy, in eV", "methods_and_checks": ["Plane-wave PAW DFT on slabs in the DFT code, with no zero-point terms. A learned potential proposed the structures, r²SCAN+rVV10 converged them, and any other method is a single point on those. Too few measurements were found to check this sort of step. Against the measured barrier to methyl's desorption from GaAs(001), whose face and coverage needn't be ours, r²SCAN+rVV10 was 0.37 eV too low (19% of its size). On the same structures the error was 0.26 eV (13%) in HSE06-D3(BJ), 0.36 eV (18%) in rev-vdW-DF2, 0.74 eV (38%) in RPBE. RPBE has no dispersion term, so can put a state that dispersion binds, as it does a large adsorbed molecule, far too high. The methods' agreement is therefore also counted without it."], "members": [{"member": "CH₃* → CH₃(g)", "r²SCAN+rVV10": 3.28, "HSE06-D3(BJ)": 3.51, "rev-vdW-DF2": 3.34, "RPBE": 2.87, "ωB97M-V": 3.63}, {"member": "Cl* → Cl(g)", "r²SCAN+rVV10": 4.68, "HSE06-D3(BJ)": 4.76, "rev-vdW-DF2": 4.53, "RPBE": 4.09, "ωB97M-V": 4.81}, {"member": "C₂H₅* → C₂H₅(g)", "r²SCAN+rVV10": 3.18, "HSE06-D3(BJ)": 3.4, "rev-vdW-DF2": 3.18, "RPBE": 2.39, "ωB97M-V": 3.56}, {"member": "H* → H(g)", "r²SCAN+rVV10": 3.57, "HSE06-D3(BJ)": 3.58, "rev-vdW-DF2": 3.59, "RPBE": 3.33, "ωB97M-V": 3.74}], "agreement": {"margin": 0.03, "all methods but RPBE": {"on_each_member's_sign": {"agree": 4, "disagree": 0}, "on_each_pair's_order": {"agree": 6, "disagree": 0}}, "all methods": {"on_each_member's_sign": {"agree": 4, "disagree": 0}, "on_each_pair's_order": {"agree": 6, "disagree": 0}}, "HSE06-D3(BJ) against r²SCAN+rVV10": {"on_each_member's_sign": {"agree": 4, "disagree": 0}, "on_each_pair's_order": {"agree": 6, "disagree": 0}, "mean_difference": 0.135, "mean_absolute_difference_as_percent_of_the_mean_size": 3.7, "mean_absolute_difference_in_changes_between_members_as_percent_of_their_mean_size": 16.7}, "rev-vdW-DF2 against r²SCAN+rVV10": {"on_each_member's_sign": {"agree": 4, "disagree": 0}, "on_each_pair's_order": {"agree": 6, "disagree": 0}, "mean_difference": -0.0175, "mean_absolute_difference_as_percent_of_the_mean_size": 1.6, "mean_absolute_difference_in_changes_between_members_as_percent_of_their_mean_size": 13.6}, "ωB97M-V against r²SCAN+rVV10": {"on_each_member's_sign": {"agree": 4, "disagree": 0}, "on_each_pair's_order": {"agree": 6, "disagree": 0}, "mean_difference": 0.258, "mean_absolute_difference_as_percent_of_the_mean_size": 7.0, "mean_absolute_difference_in_changes_between_members_as_percent_of_their_mean_size": 19.4}, "RPBE against r²SCAN+rVV10": {"on_each_member's_sign": {"agree": 4, "disagree": 0}, "on_each_pair's_order": {"agree": 6, "disagree": 0}, "mean_difference": -0.507, "mean_absolute_difference_as_percent_of_the_mean_size": 13.8, "mean_absolute_difference_in_changes_between_members_as_percent_of_their_mean_size": 38.2}}}]}